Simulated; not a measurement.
{"material": "amorphous Ta₂O₅ on monolayer WSe₂", "family": "amorphous insulators on monolayer channels", "design": {"channel": "WSe2", "host": "Ta", "guest": null, "share": 0.2, "nitrogen": 0}, "what": "one periodic stack of amorphous Ta₂O₅ and monolayer WSe₂, with two interfaces", "formula": "Ta34W12H8O89Se24", "method": "A stack is periodic, with one perfect trigonal prismatic sheet of 12 formula units between the two faces of a film of the insulator. The film was melted and quenched alone by the learned potential PET-MAD, with every mass set to 25 u, and four hydrogens on each face, which extra anions balance (two H₂O in an oxide). Restraints kept it within 21 Å, the anions apart, and each hydrogen on an anion near its face. That potential, with D3's dispersion, laid the sheet on the film and set the stack's height. Then r²SCAN+rVV10 relaxed its atoms for up to about eight steps at Γ, and r²SCAN at one other k-point lined up the sheet and the film's middle by the potentials at their atoms. The insulator's edges are medians over 6 cells of the glass alone, which PET-MAD quenched and r²SCAN relaxed. They are from PBE0 with 1/ε∞ of exact exchange, in one snapshot of PET-MAD's zero-point and 300 K vibrations. The sheet is cut from the 2H crystal, as r²SCAN+rVV10 relaxes that. Its edges are the free sheet's in HSE06, each moved as spin–orbit coupling moves r²SCAN's. The code is our DFT code, but for the crystal, the spin–orbit shifts and the glass's ε∞, which are VASP's.", "check_against_measurements": {"summary": "This method failed its check, against 20 barriers for holes by photoemission on MoS₂ and WS₂ of one or more layers. A change of insulator was 1.31 eV off (root mean square), where 0.5 was allowed and predicting no change gives 1.28. The values were 1.0 eV off, and the worst, one each of TiO₂ and ZnO, 2.5 eV. Three changes of channel on silica were 0.95 eV off, against 0.57. Six conduction edges by internal photoemission were from 0.4 eV too low to 1.4 eV too high. These figures are from before hydrogen was tethered to the anions in the melt. The channel's gap, which the barrier for electrons subtracts, is unchecked, as are the density, the permittivity and the bonds.", "properties": {}}, "caveats": ["The barriers rest on the dipoles of the film's faces, which the potential and the assumed amount of hydrogen set, and the standard errors leave that out. The potential feels no long-range field, and nothing keeps a film unpolarised. So a stack's barriers are for the film's middle, between faces whose own can differ by 2 eV. An insulator that is grown on a sheet may meet it quite differently, and its screening of the sheet's gap isn't included.", "A stack has a gap if r²SCAN gives it over 0.3 eV at its one k-point. The others are averaged in, and the mean is unsound if they are the majority.", "By our own rule, a cell is partly crystallised if its cations' strongest Bragg peak is over half a perfect crystal's. Glassy ones have 0.15 to 0.4 of it, and some lie between.", "The hybrid's gaps of these glasses can miss those of real films by about 2 eV either way. Silica's is 9.9 eV against a measured 8.9 (Afanas'ev and Stesmans, 2000).", "The quick quench leaves defects in some films, such as molecules of water, or silicon with under four anions."], "this_stack": {"electron_barrier_ev": 0.439, "hole_barrier_ev": 3.477, "r2scan_gap_at_one_k_point_ev": 1.741}, "mean_of_all_stacks": {"electron_barrier_ev": 0.277, "hole_barrier_ev": 3.639, "percent_with_a_gap": 100.0}, "partly_crystallised": false, "strongest_bragg_peak_of_the_cations": 0.205, "closest_pair_across_without_hydrogen": {"atoms": "Se–O", "angstrom": 3.06}, "hydrogens_on_no_anion": 0, "quench_ps": 13.8, "structure_from_learned_potential": {"lattice_angstrom": [[11.424, 0.0, 0.0], [-5.712, 9.894, 0.0], [0.0, 0.0, 26.918]], "sites_fractional": [["W", 0.171, 0.6622, 0.0561], ["Se", 0.8392, 0.329, 0.9946], ["Se", 0.8381, 0.3289, 0.1175], ["W", 0.3366, 0.9947, 0.0566], ["Se", 0.0047, 0.6623, 0.994], ["Se", 0.0037, 0.6618, 0.1177], ["W", 0.1712, 0.1627, 0.0564], ["Se", 0.8377, 0.829, 0.994], ["Se", 0.8367, 0.8283, 0.1173], ["W", 0.3375, 0.4957, 0.0561], ["Se", 0.005, 0.1622, 0.9942], ["Se", 0.0043, 0.162, 0.118], ["W", 0.5038, 0.8285, 0.0559], ["Se", 0.1712, 0.4957, 0.9942], ["Se", 0.171, 0.4958, 0.1181], ["W", 0.503, 0.3289, 0.0559], ["Se", 0.1713, 0.9959, 0.9946], ["Se", 0.1702, 0.9955, 0.1183], ["W", 0.6698, 0.6628, 0.0555], ["Se", 0.3368, 0.329, 0.9944], ["Se", 0.3379, 0.3292, 0.1183], ["W", 0.8376, 0.9956, 0.056], ["Se", 0.5033, 0.662, 0.9938], ["Se", 0.5042, 0.6624, 0.1179], ["W", 0.6717, 0.1621, 0.056], ["Se", 0.3373, 0.8291, 0.9943], ["Se", 0.3375, 0.8285, 0.1181], ["W", 0.8386, 0.4957, 0.0557], ["Se", 0.5031, 0.161, 0.9953], ["Se", 0.505, 0.1631, 0.1176], ["W", 0.0044, 0.8289, 0.056], ["Se", 0.6707, 0.4954, 0.9942], ["Se", 0.6708, 0.4968, 0.1165], ["W", 0.0054, 0.3291, 0.0562], ["Se", 0.671, 0.9955, 0.9941], ["Se", 0.6709, 0.9955, 0.1175], ["Ta", 0.9041, 0.2149, 0.7049], ["O", 0.1421, 0.9445, 0.5233], ["O", 0.7553, 0.0167, 0.7128], ["Ta", 0.4305, 0.7686, 0.5242], ["Ta", 0.8392, 0.6027, 0.8036], ["O", 0.3913, 0.4131, 0.3202], ["Ta", 0.3571, 0.6466, 0.8197], ["Ta", 0.0608, 0.7048, 0.3837], ["O", 0.716, 0.3767, 0.2171], ["O", 0.9558, 0.945, 0.4669], ["Ta", 0.5775, 0.2004, 0.7283], ["O", 0.441, 0.1235, 0.8695], ["Ta", 0.4595, 0.9857, 0.8383], ["O", 0.7826, 0.2867, 0.3067], ["O", 0.8163, 0.0742, 0.4386], ["O", 0.6401, 0.0545, 0.865], ["Ta", 0.9498, 0.8029, 0.5049], ["O", 0.932, 0.784, 0.8288], ["O", 0.4546, 0.7728, 0.6687], ["O", 0.611, 0.0835, 0.2359], ["O", 0.8271, 0.0882, 0.2305], ["O", 0.4859, 0.6485, 0.5532], ["O", 0.7506, 0.24, 0.7286], ["O", 0.9643, 0.9192, 0.2355], ["O", 0.2257, 0.4177, 0.3836], ["O", 0.1338, 0.0493, 0.8342], ["O", 0.0655, 0.2348, 0.7289], ["O", 0.339, 0.6133, 0.472], ["O", 0.7288, 0.2297, 0.4097], ["O", 0.1746, 0.6141, 0.8264], ["O", 0.4381, 0.1981, 0.239], ["O", 0.009, 0.6907, 0.545], ["O", 0.2744, 0.2386, 0.6938], ["O", 0.2399, 0.4977, 0.7673], ["O", 0.5105, 0.5224, 0.633], ["Ta", 0.2591, 0.6846, 0.6495], ["O", 0.09, 0.3188, 0.4648], ["O", 0.671, 0.7323, 0.6968], ["O", 0.6789, 0.3107, 0.9004], ["O", 0.049, 0.3825, 0.5683], ["O", 0.0928, 0.2128, 0.2916], ["O", 0.7365, 0.5796, 0.7485], ["O", 0.1555, 0.6115, 0.3911], ["O", 0.2894, 0.1578, 0.3473], ["O", 0.8921, 0.5276, 0.3757], ["O", 0.5974, 0.3922, 0.3936], ["O", 0.6954, 0.1736, 0.5121], ["O", 0.2575, 0.8959, 0.8207], ["Ta", 0.8659, 0.7651, 0.2829], ["O", 0.646, 0.4075, 0.3073], ["O", 0.5204, 0.1476, 0.335], ["O", 0.6644, 0.377, 0.4833], ["O", 0.5811, 0.5952, 0.4004], ["O", 0.4879, 0.9058, 0.5742], ["O", 0.901, 0.4775, 0.8035], ["O", 0.0474, 0.8612, 0.6514], ["O", 0.4754, 0.0352, 0.4309], ["Ta", 0.0689, 0.2348, 0.5866], ["Ta", 0.1836, 0.5011, 0.4395], ["O", 0.0812, 0.1512, 0.395], ["Ta", 0.2109, 0.2693, 0.3473], ["O", 0.3909, 0.548, 0.8611], ["O", 0.0272, 0.7031, 0.7641], ["Ta", 0.9395, 0.0524, 0.2668], ["Ta", 0.7431, 0.3523, 0.3613], ["O", 0.5466, 0.2819, 0.7876], ["O", 0.8501, 0.4393, 0.5651], ["O", 0.5702, 0.8898, 0.4806], ["Ta", 0.6228, 0.5034, 0.4557], ["O", 0.2427, 0.4867, 0.6609], ["Ta", 0.675, 0.3156, 0.5506], ["O", 0.3154, 0.0879, 0.6235], ["O", 0.6936, 0.5096, 0.8491], ["O", 0.2885, 0.0838, 0.4376], ["O", 0.3061, 0.8273, 0.4955], ["Ta", 0.0743, 0.558, 0.7658], ["O", 0.2643, 0.3363, 0.5754], ["Ta", 0.11, 0.8983, 0.797], ["Ta", 0.3033, 0.9894, 0.4937], ["O", 0.979, 0.7671, 0.3313], ["Ta", 0.3641, 0.0565, 0.3768], ["Ta", 0.181, 0.0604, 0.6679], ["O", 0.5653, 0.3902, 0.5704], ["O", 0.6822, 0.6622, 0.3022], ["O", 0.5094, 0.036, 0.7735], ["O", 0.779, 0.6585, 0.478], ["O", 0.9307, 0.2183, 0.6379], ["O", 0.7843, 0.5984, 0.6473], ["O", 0.5079, 0.7586, 0.7724], ["O", 0.8487, 0.9298, 0.3147], ["Ta", 0.4483, 0.0313, 0.61], ["Ta", 0.5996, 0.8359, 0.7132], ["O", 0.0685, 0.0998, 0.6299], ["Ta", 0.4493, 0.4684, 0.5679], ["O", 0.857, 0.6347, 0.24], ["O", 0.2938, 0.855, 0.633], ["O", 0.2503, 0.6457, 0.5718], ["Ta", 0.2611, 0.3964, 0.7143], ["Ta", 0.9891, 0.1247, 0.4568], ["O", 0.0552, 0.6173, 0.6271], ["O", 0.9941, 0.1303, 0.5317], ["O", 0.4111, 0.3465, 0.876], ["Ta", 0.6517, 0.0764, 0.4557], ["O", 0.1556, 0.9833, 0.7345], ["O", 0.0686, 0.5335, 0.4851], ["Ta", 0.0566, 0.5466, 0.5539], ["O", 0.4502, 0.4825, 0.7276], ["O", 0.4738, 0.4588, 0.4943], ["O", 0.4163, 0.8086, 0.8582], ["O", 0.0384, 0.759, 0.4437], ["O", 0.2355, 0.8766, 0.3638], ["Ta", 0.5679, 0.5039, 0.3406], ["O", 0.8792, 0.7977, 0.5684], ["O", 0.5832, 0.3472, 0.691], ["O", 0.9905, 0.4089, 0.7215], ["O", 0.4322, 0.0999, 0.5396], ["Ta", 0.5513, 0.3213, 0.8553], ["Ta", 0.9457, 0.7096, 0.6155], ["O", 0.202, 0.6748, 0.7147], ["Ta", 0.5927, 0.2343, 0.2647], ["Ta", 0.616, 0.529, 0.6902], ["O", 0.625, 0.1893, 0.604], ["O", 0.4927, 0.0633, 0.68], ["H", 0.6687, 0.3906, 0.19], ["H", 0.5435, 0.0236, 0.2126], ["H", 0.8086, 0.5347, 0.2323], ["H", 0.7333, 0.0859, 0.2323], ["H", 0.6473, 0.2209, 0.9131], ["H", 0.2094, 0.1265, 0.8492], ["H", 0.4007, 0.4314, 0.8717], ["H", 0.7146, 0.1441, 0.8595]]}, "structure_after_r2scan": {"lattice_angstrom": [[11.424, 0.0, 0.0], [-5.712, 9.894, 0.0], [0.0, 0.0, 26.918]], "sites_fractional": [["W", 0.1622, 0.6361, 0.0552], ["Se", 0.8317, 0.3027, 0.9937], ["Se", 0.8298, 0.3028, 0.1174], ["W", 0.3286, 0.9688, 0.0553], ["Se", 0.9957, 0.6361, 0.9928], ["Se", 0.9953, 0.6356, 0.1173], ["W", 0.1627, 0.1359, 0.0558], ["Se", 0.8295, 0.8039, 0.9929], ["Se", 0.8285, 0.8022, 0.1173], ["W", 0.3294, 0.4695, 0.0553], ["Se", 0.9962, 0.136, 0.9937], ["Se", 0.9964, 0.1356, 0.118], ["W", 0.4953, 0.8027, 0.055], ["Se", 0.1624, 0.4692, 0.9933], ["Se", 0.1633, 0.4702, 0.1175], ["W", 0.4944, 0.3023, 0.0548], ["Se", 0.1622, 0.9694, 0.9933], ["Se", 0.1621, 0.9684, 0.1176], ["W", 0.662, 0.6381, 0.0547], ["Se", 0.3274, 0.3019, 0.9933], ["Se", 0.3295, 0.3031, 0.1176], ["W", 0.8292, 0.9693, 0.0556], ["Se", 0.4949, 0.6363, 0.9926], ["Se", 0.4957, 0.6367, 0.1172], ["W", 0.6633, 0.1363, 0.0553], ["Se", 0.3286, 0.8027, 0.993], ["Se", 0.3289, 0.8027, 0.1173], ["W", 0.8297, 0.4692, 0.0549], ["Se", 0.4952, 0.1351, 0.9936], ["Se", 0.4958, 0.1362, 0.1171], ["W", 0.9953, 0.8023, 0.0553], ["Se", 0.6621, 0.4706, 0.9931], ["Se", 0.6616, 0.4709, 0.1154], ["W", 0.9967, 0.3026, 0.0559], ["Se", 0.6629, 0.9694, 0.9932], ["Se", 0.6616, 0.9689, 0.1173], ["Ta", 0.906, 0.2221, 0.7036], ["O", 0.1452, 0.9507, 0.5214], ["O", 0.76, 0.028, 0.7141], ["Ta", 0.4305, 0.7757, 0.5249], ["Ta", 0.8451, 0.6135, 0.8043], ["O", 0.3936, 0.4236, 0.3206], ["Ta", 0.3594, 0.6534, 0.8212], ["Ta", 0.0619, 0.7128, 0.3829], ["O", 0.7171, 0.3763, 0.2186], ["O", 0.9533, 0.9497, 0.4664], ["Ta", 0.5797, 0.2121, 0.7275], ["O", 0.4495, 0.1272, 0.8664], ["Ta", 0.4721, 0.9926, 0.8359], ["O", 0.7855, 0.2931, 0.3089], ["O", 0.8152, 0.0784, 0.4381], ["O", 0.6495, 0.0574, 0.8634], ["Ta", 0.9516, 0.8106, 0.5046], ["O", 0.9434, 0.793, 0.8297], ["O", 0.4554, 0.788, 0.6693], ["O", 0.6039, 0.0815, 0.2396], ["O", 0.8228, 0.09, 0.2313], ["O", 0.4883, 0.6586, 0.5538], ["O", 0.7522, 0.2524, 0.72], ["O", 0.9625, 0.9212, 0.2339], ["O", 0.2258, 0.4237, 0.3844], ["O", 0.1528, 0.0556, 0.8358], ["O", 0.069, 0.2418, 0.7275], ["O", 0.3368, 0.6181, 0.4731], ["O", 0.73, 0.2383, 0.4125], ["O", 0.1757, 0.6197, 0.8274], ["O", 0.437, 0.2018, 0.2429], ["O", 0.0097, 0.6981, 0.5454], ["O", 0.2811, 0.2502, 0.6923], ["O", 0.2427, 0.5072, 0.7672], ["O", 0.5148, 0.5352, 0.6334], ["Ta", 0.2612, 0.6945, 0.6495], ["O", 0.0817, 0.3251, 0.4631], ["O", 0.669, 0.7446, 0.6978], ["O", 0.6869, 0.3139, 0.8998], ["O", 0.0517, 0.3896, 0.567], ["O", 0.0961, 0.2195, 0.2912], ["O", 0.7403, 0.5944, 0.7495], ["O", 0.1583, 0.6206, 0.3904], ["O", 0.2938, 0.1681, 0.3475], ["O", 0.8929, 0.5349, 0.3769], ["O", 0.5984, 0.3995, 0.3945], ["O", 0.6978, 0.1772, 0.5142], ["O", 0.2733, 0.905, 0.8123], ["Ta", 0.8691, 0.7696, 0.281], ["O", 0.6473, 0.4131, 0.3084], ["O", 0.5282, 0.16, 0.3386], ["O", 0.6566, 0.3754, 0.4846], ["O", 0.5822, 0.6002, 0.4016], ["O", 0.4828, 0.9124, 0.5745], ["O", 0.9044, 0.4857, 0.8035], ["O", 0.0503, 0.8711, 0.6508], ["O", 0.4752, 0.0425, 0.4333], ["Ta", 0.0717, 0.2426, 0.586], ["Ta", 0.1825, 0.5098, 0.4394], ["O", 0.0843, 0.1588, 0.3951], ["Ta", 0.2129, 0.2778, 0.3468], ["O", 0.3934, 0.5511, 0.8602], ["O", 0.0308, 0.7104, 0.763], ["Ta", 0.9425, 0.059, 0.2647], ["Ta", 0.7434, 0.3581, 0.3628], ["O", 0.5553, 0.2925, 0.7874], ["O", 0.8494, 0.4441, 0.565], ["O", 0.5707, 0.8955, 0.4817], ["Ta", 0.6234, 0.5087, 0.4568], ["O", 0.2461, 0.4975, 0.6609], ["Ta", 0.6728, 0.3191, 0.5519], ["O", 0.3089, 0.0964, 0.6192], ["O", 0.7012, 0.5167, 0.8497], ["O", 0.2926, 0.0962, 0.4379], ["O", 0.3056, 0.8333, 0.4952], ["Ta", 0.0776, 0.5652, 0.7664], ["O", 0.2664, 0.3441, 0.5762], ["Ta", 0.1197, 0.9064, 0.796], ["Ta", 0.309, 0.9984, 0.4929], ["O", 0.9842, 0.7736, 0.3295], ["Ta", 0.3666, 0.0664, 0.3776], ["Ta", 0.1826, 0.0711, 0.6677], ["O", 0.5655, 0.3968, 0.5718], ["O", 0.6862, 0.6706, 0.3031], ["O", 0.5313, 0.0478, 0.7714], ["O", 0.7811, 0.6607, 0.4796], ["O", 0.9322, 0.2283, 0.6365], ["O", 0.7855, 0.6108, 0.6477], ["O", 0.5066, 0.7677, 0.7729], ["O", 0.8565, 0.9398, 0.3137], ["Ta", 0.4417, 0.039, 0.6106], ["Ta", 0.5999, 0.8494, 0.7146], ["O", 0.0671, 0.1083, 0.6311], ["Ta", 0.4516, 0.4776, 0.5693], ["O", 0.8563, 0.6343, 0.2408], ["O", 0.2885, 0.8633, 0.6326], ["O", 0.25, 0.6529, 0.5722], ["Ta", 0.2613, 0.4047, 0.7142], ["Ta", 0.9891, 0.1313, 0.456], ["O", 0.0557, 0.6239, 0.6272], ["O", 0.0024, 0.1381, 0.5307], ["O", 0.4224, 0.3538, 0.8789], ["Ta", 0.6532, 0.0828, 0.4571], ["O", 0.1529, 0.994, 0.7342], ["O", 0.0679, 0.5424, 0.4851], ["Ta", 0.0561, 0.5533, 0.5542], ["O", 0.4513, 0.492, 0.7277], ["O", 0.4755, 0.4673, 0.4956], ["O", 0.419, 0.8154, 0.8596], ["O", 0.038, 0.7666, 0.4428], ["O", 0.239, 0.8865, 0.3649], ["Ta", 0.5705, 0.512, 0.3409], ["O", 0.883, 0.809, 0.5682], ["O", 0.5864, 0.362, 0.6913], ["O", 0.9947, 0.4153, 0.7226], ["O", 0.4352, 0.1097, 0.5393], ["Ta", 0.5607, 0.3284, 0.8562], ["Ta", 0.9474, 0.719, 0.6157], ["O", 0.2036, 0.6822, 0.7143], ["Ta", 0.5935, 0.2384, 0.2658], ["Ta", 0.619, 0.5422, 0.6919], ["O", 0.6221, 0.1942, 0.6061], ["O", 0.4729, 0.0742, 0.6814], ["H", 0.6749, 0.3854, 0.1886], ["H", 0.5368, 0.0218, 0.2161], ["H", 0.8085, 0.5348, 0.2324], ["H", 0.7289, 0.0848, 0.2341], ["H", 0.6558, 0.2248, 0.9134], ["H", 0.2258, 0.123, 0.8555], ["H", 0.4082, 0.4351, 0.8735], ["H", 0.7299, 0.1443, 0.8609]]}, "definitions": "The barrier for holes is the channel's valence edge less the insulator's, and that for electrons is the insulator's conduction edge less the channel's. By our own rule, the glass's valence edge passes over one filled level for every 20 anions, which in oxides usually puts it 0.2 to 0.7 eV under the highest, and with nitrogen can put it further. Its conduction edge passes over up to as many empty levels that are spread over fewer than ten atoms.", "run_times": ["r²SCAN and HSE06 on the channel in our DFT code, 2 runs (3 to 12 atoms): 24 to 45 s each on 16 vCPUs (AMD EPYC, Intel Xeon).", "melt, quench and vibrations of the glass with PET-MAD, 6 runs (98 atoms): 900 to 1,981 s each on 4 vCPUs (AMD EPYC, Intel Xeon).", "r²SCAN relaxation of the glass in our DFT code, 6 runs (98 atoms): 135 to 507 s each on 16 vCPUs (AMD EPYC, Intel Xeon).", "levels of the glass in our DFT code, once with HSE06 and twice with dielectric-dependent PBE0, 6 runs (98 atoms): 205 to 414 s each on 16 vCPUs (AMD EPYC).", "melt and quench of the film with PET-MAD, 16 runs (131 atoms): 1,099 to 2,170 s each on 4 vCPUs (AMD EPYC, Intel Xeon).", "relaxation of the sheet on the film with PET-MAD and D3, 16 runs (167 atoms): 365 to 688 s each on 4 vCPUs (AMD EPYC).", "r²SCAN+rVV10 relaxation of the stack in our DFT code, 16 runs (167 atoms): 73 to 326 s each on 16 vCPUs (AMD EPYC, Intel Xeon)."]}